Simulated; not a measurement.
{"material": "amorphous SiO₂/largely crystalline HfO₂ with an oxide layer of 50% La and 50% Li", "family": "dipole layers between amorphous silica and largely crystalline hafnia", "design": {"dopant": "La", "codopant": "Li", "share": 50}, "added_cations_1e14_per_cm2": {"La": 3.63, "Li": 3.63}, "method": "Learned potentials made this structure. NEP89 quenched the two films, and PET-MAD relaxed them, and then, with every mass set to 25 u, melted the middle of the stack at 5000 K, held it at 3200 K for 4.5 ps, cooled it to 1400 K in 9 ps and then to 100 K, and relaxed it. r²SCAN at 500 eV (PAW, Γ point, dipole correction) then relaxed it for up to 12 steps, towards 0.12 eV/Å. Atoms tagged 0 stayed where the potentials put them, and those tagged 2 moved as one body. The undoped stacks' and crystalline oxides' values were calculated beforehand in the DFT code, with the same PAW files. A threshold shift is the vacuum step of a blank, which is the same stack with a layer of HfO₂, less this stack's.", "check_against_measurements": "This method missed its check: for six elements, differences between mean shifts were 0.32 V off, where 0.25 was allowed and predicting no change gives 0.44. That supports a large change's direction, and not its size. The other quantities are unchecked. No measured shift was compared for Li.", "limits": "There is no silicon channel, gate metal or fixed charge, and the layer was put at the interface by hand. The potentials have no explicit long-range electrostatics. PET-MAD's energies favour large dipoles more than r²SCAN's do, so it probably exaggerates differences between layers. The slab's free faces can set its gap. The melt's height is fixed by an assumed volume for each oxide, which the added thickness mostly repeats.", "note": "This is one small glass. Its step scatters from glass to glass by 0.6 to 1.2 V, depending on the layer, so only the mean of many is a prediction. A state's shares are as the DFT code divides it among the atoms, and another division would give other shares.", "zero_of_the_shifts": "The blank only adds HfO₂ to HfO₂, which should shift nothing, yet its vacuum step lies 0.26 ± 0.05 V from that of the stack with no layer, for an unknown cause. So the zero of these shifts is unsure by about that much, and those from the blank were mostly more negative than the measured ones.", "threshold_shift_of_all_cells_V": {"mean": -0.989, "standard_error": 0.079, "cells": 128, "mean_from_the_stack_with_no_layer": -0.724}, "r2SCAN": {"vacuum_step_hafnia_less_silica_eV": -0.434, "slab_gap_eV": 4.065, "highest_filled_state_shares": {"O": 0.95, "Si": 0.0, "Hf": 0.03, "La": 0.02, "Li": 0.0}, "lowest_empty_state_shares": {"O": 0.35, "Si": 0.0, "Hf": 0.3, "La": 0.35, "Li": 0.0}, "threshold_shift_V": -0.45, "largest_force_left_eV_per_angstrom": 0.095, "dopants": {"La": {"effective_coordination_number": 5.64, "oxygen_bond_angstrom": 2.446, "share_of_its_oxygens_on_Si": 0.26, "share_of_its_oxygens_on_Hf": 0.83}, "Li": {"effective_coordination_number": 3.02, "oxygen_bond_angstrom": 1.979, "share_of_its_oxygens_on_Si": 0.45, "share_of_its_oxygens_on_Hf": 0.55}}, "Si_O_Si_bridges": 44, "oxygens_on_one_Si": 8, "O_O_bonds": 0}, "structure_from_the_learned_potentials": {"cell_angstrom": [10.5, 10.5, 29.0], "elements": "O Si O O O O Si O O O Si O O Si O O Si Si Si O O Si O O O Si Si O Si O O O Si O O Si Si O O Si O Si O Si O O O O Si Si O O Si O O Si O O Si O O O O O O O Si O O O Si O O O Hf O O O O O Hf O O Hf O O Hf O O O Hf O O O Hf O O O Hf O Hf O O O O O O O O O O O Hf O O Hf Hf Hf O O Hf O O Hf Hf Hf Hf Hf Hf Hf O O O Hf Hf Hf O O O O O O Hf O La Li Li O O Li O La Li O O La O O O La", "tags": "0100100010110011011101001011001101001001100010000001001000010111011011111122122211121122122121122121112221121222221121222221212221111111211112121111111111111111", "positions_angstrom": [[7.891, 5.193, 6.633], [9.303, 1.764, 10.608], [6.822, 0.282, 8.362], [1.609, 0.13, 8.313], [2.705, 3.298, 12.179], [0.536, 1.276, 6.191], [8.693, 3.921, 7.297], [8.406, 7.182, 8.334], [1.726, 1.439, 10.617], [0.491, 7.145, 8.226], [9.076, 4.64, 10.403], [7.781, 1.925, 10.155], [2.058, 3.404, 5.683], [9.74, 7.282, 9.272], [9.939, 6.009, 10.31], [7.225, 9.175, 10.304], [4.563, 2.6, 8.571], [2.261, 1.692, 12.136], [4.35, 7.448, 11.88], [5.173, 4.254, 11.713], [5.439, 8.671, 8.066], [8.606, 9.35, 11.208], [3.94, 5.146, 5.544], [1.858, 6.798, 5.953], [3.857, 7.53, 10.315], [4.308, 0.776, 6.242], [6.138, 5.404, 11.062], [1.067, 1.52, 13.164], [6.03, 9.64, 9.216], [7.02, 7.79, 6.16], [6.158, 0.38, 12.695], [3.577, 0.797, 12.334], [7.302, 1.797, 8.628], [9.71, 8.595, 10.216], [4.41, 7.724, 5.798], [0.564, 7.515, 6.63], [0.503, 6.274, 14.066], [9.622, 7.086, 6.002], [4.414, 2.258, 5.494], [3.746, 3.839, 11.077], [9.716, 3.287, 11.182], [1.221, 1.483, 9.115], [6.127, 2.892, 8.669], [3.434, 6.524, 6.28], [9.573, 6.267, 14.855], [3.928, 3.719, 7.617], [5.436, 10.142, 5.885], [4.317, 1.161, 7.834], [8.194, 6.815, 6.753], [3.628, 3.622, 6.028], [8.135, 2.38, 7.344], [3.381, 6.526, 12.743], [0.884, 2.815, 6.612], [3.536, 6.479, 7.89], [10.102, 1.488, 9.246], [1.424, 10.497, 6.691], [8.848, 4.271, 8.857], [2.868, 0.084, 5.955], [5.616, 8.594, 6.449], [7.669, 4.969, 11.121], [0.703, 9.109, 6.372], [4.49, 8.906, 12.515], [3.087, 5.09, 10.225], [4.948, 10.258, 10.277], [10.112, 3.799, 6.523], [3.948, 2.626, 10.038], [4.0, 6.205, 9.382], [1.507, 2.741, 8.128], [5.545, 5.674, 9.548], [0.867, 7.895, 14.022], [4.846, 10.382, 11.92], [1.755, 5.931, 15.138], [5.855, 6.751, 11.924], [1.905, 8.806, 18.29], [10.023, 0.596, 21.977], [8.276, 9.98, 21.69], [10.237, 3.143, 18.527], [6.524, 9.658, 23.502], [8.274, 7.256, 21.498], [8.271, 2.007, 21.49], [9.503, 2.036, 16.669], [4.626, 0.896, 17.559], [7.837, 3.27, 16.976], [4.773, 8.511, 23.079], [10.03, 5.858, 19.92], [9.303, 0.408, 11.487], [1.272, 8.512, 23.082], [1.272, 4.734, 21.692], [5.942, 2.152, 15.097], [4.772, 9.981, 21.687], [8.272, 3.258, 23.076], [7.894, 8.771, 18.433], [8.274, 4.732, 21.69], [8.356, 0.711, 17.724], [8.391, 7.052, 19.37], [3.024, 1.965, 23.446], [3.028, 7.216, 23.455], [0.986, 6.416, 17.556], [6.523, 5.845, 21.981], [2.908, 0.692, 19.824], [9.821, 9.81, 18.212], [8.488, 5.826, 17.777], [4.771, 4.733, 21.691], [6.52, 7.217, 23.45], [6.522, 1.966, 23.444], [3.032, 6.199, 19.818], [10.199, 8.998, 16.398], [4.769, 7.258, 21.495], [2.239, 9.754, 15.724], [4.771, 2.007, 21.49], [10.019, 1.964, 23.449], [1.272, 9.982, 21.689], [3.022, 0.596, 21.975], [1.27, 7.26, 21.5], [6.756, 5.832, 19.881], [6.487, 10.158, 18.019], [8.274, 8.51, 23.081], [1.409, 7.911, 16.123], [3.022, 9.658, 23.502], [1.269, 2.009, 21.492], [4.771, 3.258, 23.076], [10.024, 9.657, 23.506], [10.02, 7.215, 23.458], [1.267, 7.136, 19.389], [10.022, 5.848, 21.984], [1.154, 1.822, 19.307], [1.271, 3.26, 23.078], [6.525, 0.594, 21.974], [3.022, 5.848, 21.983], [8.533, 5.083, 16.022], [5.015, 8.875, 18.424], [6.53, 5.121, 15.575], [6.27, 0.854, 19.717], [6.881, 0.577, 14.556], [5.728, 3.499, 16.489], [4.478, 1.911, 19.289], [6.522, 4.406, 23.504], [10.175, 0.569, 19.876], [2.746, 3.042, 18.748], [3.951, 4.334, 16.15], [10.08, 8.321, 19.512], [10.022, 4.405, 23.506], [3.466, 9.596, 17.296], [3.021, 4.406, 23.506], [10.432, 10.02, 13.979], [1.858, 5.886, 11.704], [4.437, 7.746, 19.755], [10.143, 3.744, 15.771], [5.606, 3.506, 18.568], [4.854, 5.133, 19.534], [0.538, 5.331, 12.808], [4.304, 6.243, 14.917], [0.364, 3.5, 12.969], [3.528, 7.699, 16.394], [6.32, 9.9, 15.971], [1.705, 4.35, 17.012], [8.826, 1.073, 14.936], [8.648, 8.924, 12.741], [0.594, 0.974, 17.449], [8.055, 3.607, 19.392]]}, "structure_after_r2SCAN": {"cell_angstrom": [10.5, 10.5, 29.0], "elements": "O Si O O O O Si O O O Si O O Si O O Si Si Si O O Si O O O Si Si O Si O O O Si O O Si Si O O Si O Si O Si O O O O Si Si O O Si O O Si O O Si O O O O O O O Si O O O Si O O O Hf O O O O O Hf O O Hf O O Hf O O O Hf O O O Hf O O O Hf O Hf O O O O O O O O O O O Hf O O Hf Hf Hf O O Hf O O Hf Hf Hf Hf Hf Hf Hf O O O Hf Hf Hf O O O O O O Hf O La Li Li O O Li O La Li O O La O O O La", "tags": "0100100010110011011101001011001101001001100010000001001000010111011011111122122211121122122121122121112221121222221121222221212221111111211112121111111111111111", "positions_angstrom": [[7.891, 5.193, 6.633], [9.296, 1.731, 10.581], [6.822, 0.282, 8.362], [1.609, 0.13, 8.313], [2.737, 3.297, 12.202], [0.536, 1.276, 6.191], [8.693, 3.921, 7.297], [8.406, 7.182, 8.334], [1.662, 1.51, 10.631], [0.491, 7.145, 8.226], [9.086, 4.637, 10.414], [7.77, 1.902, 10.152], [2.058, 3.404, 5.683], [9.74, 7.282, 9.272], [9.956, 5.999, 10.276], [7.2, 9.162, 10.286], [4.563, 2.6, 8.571], [2.191, 1.727, 12.161], [4.258, 7.401, 11.873], [5.204, 4.214, 11.676], [5.439, 8.671, 8.066], [8.567, 9.338, 11.203], [3.94, 5.146, 5.544], [1.858, 6.798, 5.953], [3.797, 7.493, 10.302], [4.308, 0.776, 6.242], [6.132, 5.411, 11.056], [0.993, 1.564, 13.186], [6.03, 9.64, 9.216], [7.02, 7.79, 6.16], [6.045, 0.321, 12.576], [3.46, 0.753, 12.297], [7.302, 1.797, 8.628], [9.684, 8.584, 10.222], [4.41, 7.724, 5.798], [0.564, 7.515, 6.63], [0.084, 6.109, 13.906], [9.622, 7.086, 6.002], [4.414, 2.258, 5.494], [3.763, 3.806, 11.074], [9.682, 3.249, 11.156], [1.221, 1.483, 9.115], [6.127, 2.892, 8.669], [3.434, 6.524, 6.28], [9.116, 6.002, 14.602], [3.928, 3.719, 7.617], [5.436, 10.142, 5.885], [4.317, 1.161, 7.834], [8.194, 6.815, 6.753], [3.628, 3.622, 6.028], [8.135, 2.38, 7.344], [3.263, 6.476, 12.71], [0.884, 2.815, 6.612], [3.536, 6.479, 7.89], [10.093, 1.466, 9.211], [1.424, 10.497, 6.691], [8.848, 4.271, 8.857], [2.868, 0.084, 5.955], [5.616, 8.594, 6.449], [7.674, 5.007, 11.116], [0.703, 9.109, 6.372], [4.336, 8.876, 12.475], [3.095, 5.036, 10.201], [4.874, 10.213, 10.219], [10.112, 3.799, 6.523], [3.947, 2.586, 10.035], [3.989, 6.176, 9.38], [1.507, 2.741, 8.128], [5.543, 5.676, 9.537], [0.436, 7.72, 13.942], [4.712, 10.334, 11.848], [1.281, 5.733, 15.029], [5.774, 6.739, 11.917], [1.137, 8.516, 18.215], [9.327, 0.312, 21.802], [7.579, 9.696, 21.516], [9.64, 2.899, 18.418], [5.827, 9.374, 23.327], [7.578, 6.972, 21.324], [7.575, 1.722, 21.316], [8.956, 1.862, 16.601], [4.004, 0.661, 17.385], [7.322, 3.143, 16.849], [4.076, 8.226, 22.905], [9.283, 5.552, 19.747], [9.301, 0.376, 11.457], [0.576, 8.228, 22.908], [0.576, 4.449, 21.518], [5.551, 1.861, 15.02], [4.076, 9.697, 21.513], [7.576, 2.973, 22.902], [7.225, 8.575, 18.31], [7.577, 4.447, 21.516], [7.72, 0.516, 17.534], [7.676, 6.815, 19.193], [2.328, 1.681, 23.272], [2.331, 6.932, 23.28], [0.322, 6.09, 17.396], [5.826, 5.561, 21.807], [2.274, 0.357, 19.557], [9.156, 9.546, 18.071], [7.86, 5.763, 17.515], [4.074, 4.449, 21.517], [5.823, 6.933, 23.275], [5.826, 1.681, 23.27], [2.327, 5.893, 19.634], [9.616, 8.759, 16.276], [4.073, 6.973, 21.32], [1.641, 9.57, 15.681], [4.074, 1.722, 21.316], [9.323, 1.68, 23.275], [0.576, 9.698, 21.515], [2.326, 0.312, 21.801], [0.573, 6.975, 21.326], [6.065, 5.549, 19.692], [5.845, 9.932, 17.814], [7.578, 8.225, 22.906], [0.821, 7.64, 16.07], [2.325, 9.374, 23.328], [0.573, 1.725, 21.318], [4.075, 2.973, 22.902], [9.328, 9.372, 23.331], [9.324, 6.93, 23.284], [0.533, 6.812, 19.236], [9.326, 5.563, 21.81], [0.522, 1.569, 19.165], [0.575, 2.976, 22.904], [5.828, 0.31, 21.8], [2.325, 5.564, 21.809], [8.03, 4.907, 15.831], [4.351, 8.683, 18.299], [6.034, 4.906, 15.369], [5.626, 0.604, 19.559], [6.588, 0.333, 14.486], [5.252, 3.276, 16.31], [3.871, 1.661, 19.124], [5.826, 4.122, 23.33], [9.521, 0.309, 19.707], [2.131, 2.802, 18.669], [3.474, 4.138, 16.025], [9.37, 8.027, 19.356], [9.326, 4.121, 23.332], [2.719, 9.458, 17.377], [2.324, 4.122, 23.332], [10.291, 9.991, 14.032], [1.746, 5.742, 11.71], [3.759, 7.41, 19.543], [9.652, 3.522, 15.637], [5.022, 3.217, 18.384], [4.168, 4.816, 19.365], [0.277, 5.178, 12.651], [3.866, 6.161, 14.971], [0.054, 3.353, 13.063], [2.876, 7.53, 16.43], [5.892, 9.604, 15.791], [1.228, 4.084, 16.846], [8.496, 0.891, 14.831], [8.516, 8.917, 12.726], [0.017, 0.735, 17.316], [7.428, 3.356, 19.267]]}, "run_times": ["melt and quench of 2 cells with the learned potential PET-MAD, 64 runs (160 atoms): 3,018 to 5,734 s each on 4 vCPUs (AMD EPYC, Intel Xeon).", "r²SCAN relaxation, 128 runs (160 atoms): 147 to 932 s each on 16 vCPUs (AMD EPYC, Intel Xeon).", "HSE06 single point, 4 runs (160 atoms): 391 to 880 s each on 16 vCPUs (AMD EPYC, Intel Xeon)."]}